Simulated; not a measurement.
{"formula": "Y2N", "space_group": "R-3m", "property": "plasma frequency and Fermi velocity", "method": {"name": "r²SCAN+rVV10", "program": "The DFT code and BoltzTraP2 26.3.1", "known_error": "In our tests on 28 metals, its plasma frequencies missed the measured ones by 13% in the median and were mostly too high, most of all in the magnets Fe and FeSn, at 1.7 and 2.6 times the measured."}, "notes": ["BoltzTraP2 interpolated the bands from 484 irreducible k-points. The sums over the Fermi surface are at 300 K, without spin–orbit coupling. The plasma frequency is Drude's, unscreened. All electrons are taken to have one mean free path λ, which isn't calculated. Correlations that make electrons heavier are left out.", "These are the figures of the magnetic order that is given, and can change much with that order."], "caution": "The crystal's structure or ground state is in some doubt; see the notes after the results.", "structure": {"cell": {"a": 3.509, "c": 17.685}, "sites": [["Y", "6c", 0, 0, 0.2585], ["N", "3a", 0, 0, 0]], "relaxed_in": "r²SCAN+rVV10", "starting_structure": "a calculated one from the Alexandria database"}, "values": {"plasma_frequency_eV": 2.36, "rms_fermi_velocity_1e5_m_per_s": 3.66, "resistivity_times_mean_free_path_1e-16_ohm_m2": 33.5, "lowest_plasma_frequency_eV": 0.45, "highest_plasma_frequency_eV": 2.87, "resistivity_times_mean_free_path_along_best_axis_1e-16_ohm_m2": 22.7, "resistivity_times_mean_free_path_along_worst_axis_1e-16_ohm_m2": 702}, "ground_state": {"method": "r²SCAN+rVV10", "program": "dft", "energy_above_hull_meV_per_atom": 81, "magnetic_order": "antiferromagnetic"}, "notes_on_the_results": {"notes": ["The plasma frequency is 2.87 eV in the ab plane and 0.45 along c, with a root mean square of 2.36. On their own k-mesh, these sums have 0.33 states per eV and atom at the Fermi level.", "The resistivity times λ is 22.7 × 10⁻¹⁶ Ω m² in the ab plane and 702 along c, with a harmonic mean of 33.5.", "The remaining notes are on the crystal's structure and ground state.", "Only some starts reach its moments, and DFT often gives such a metal moments that the real one lacks, so this one's may not be real."]}, "run_times": {"this_property": ["r²SCAN+rVV10 single point with band energies, 5 runs (6 atoms, 2,000 k-points, spin-polarised): from 15 s (bands at 72 k-points) to 22 s (bands at 484 k-points) on 16 vCPUs (AMD EPYC), summing to 96 s.", "BoltzTraP2, band interpolation and Boltzmann transport, 3 runs (6 atoms, 10 bands): from 5 s (72 irreducible k-points) to 5 s (484 irreducible k-points) on 4 vCPUs (AMD EPYC), summing to 15 s.", "Together these used 27 vCPU-minutes."]}}